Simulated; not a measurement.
{"formula": "FeSc2SnO6", "space_group": "P1", "property": "lattice thermal conductivity", "of": {"temperature_K": 300}, "method": {"name": "the phonons' Boltzmann equation with three-phonon, four-phonon and isotope scattering but none by spins, and wave-like tunnelling between branches, on forces from r²SCAN+U", "program": "The DFT code, phono3py 4.13 and FourPhonon 1.3, with our own scripts for the force constants", "known_error": "In our test of r²SCAN near 300 K on 44 crystals that are bonded in three dimensions, it lay typically 13% above single crystals' measured values and 50% above polycrystals', and one in ten was off by a factor of 2. None of those was a metal or a magnet, or held hydrogen."}, "notes": ["The crystal is taken as perfectly ordered, and any mixing of its elements on one kind of site, as in a solid solution, would usually lower the conductivity, and greatly if their masses differ widely.", "The conductivity is a mean over directions, for the perfect lattice as it is at 0 K, whether or not that survives to this temperature.", "The force constants were fitted to the forces in 142 randomly displaced supercells, with Born charges found by perturbation theory with PBEsol+U, on the crystal as relaxed in that, with a U of 3.5 eV on Fe.", "The forces are those of the antiferromagnetic state that was calculated, at 0 K. Heat that the spins carry is left out, and so is their scattering of phonons. That scattering would lower the lattice's part, above all where the spins are disordered. In our test at 300 K, MnF₂, MnO and MnTe, and NiO and Fe₂O₃ with a U, came out at 0.7 to 1.4 times their measured conductivities, but Cr₂O₃ at 3.4 times.", "The strongest bonds set the cubic forces' share, which says little of a loosely held atom.", "The carriers' medians are weighted by the heat that each mode carries, and that of the free path needn't be the product of the other two. These medians follow whichever modes still carry the heat, so more scattering can raise them.", "Branches are counted from the lowest at each wavevector.", "The phonons' mesh has 1,089 wavevectors, and a listed mode's share of the heat is that of all its equivalent wavevectors together. The modes nearest Γ also stand for the longer waves that the mesh misses, so their shares, and those of the lowest frequencies, depend on the mesh.", "Tunnelling between branches is in the conductivity, and is left out of the shares of the heat and of the medians.", "An element's sites are numbered in the order in which the structure lists them.", "The heat capacity and the diffusivity too are the vibrations' alone.", "Wavevectors q are in the reciprocal axes of the conventional cell.", "The values leave out spin–orbit coupling.", "The remaining notes are on the crystal's structure and ground state.", "In our tests on oxides, the gap in r²SCAN with a U missed measured ones by 0.5 eV on average, and was about as often too wide as too narrow.", "r²SCAN+U can choose the wrong magnetic order, or give one to a crystal that really has none."], "caution": "Some of these results are doubtful; see the notes after them.", "structure": {"cell": {"a": 5.304, "b": 5.328, "c": 5.647, "alpha": 117.23, "beta": 90.97, "gamma": 119.58}, "sites": [["Fe", "1a", 0, 0, 0], ["Sc", "1a", 0.2157, 0.4295, 0.6376], ["Sc", "1a", 0.7182, 0.4359, 0.1409], ["Sn", "1a", 0.5092, 0.0151, 0.5178], ["O", "1a", 0.1214, 0.5377, 0.3304], ["O", "1a", 0.322, 0.2213, 0.817], ["O", "1a", 0.4091, 0.2099, 0.3197], ["O", "1a", 0.6083, 0.9163, 0.8233], ["O", "1a", 0.8006, 0.9155, 0.331], ["O", "1a", 0.9067, 0.5001, 0.8161]], "relaxed_in": "r²SCAN+U (U = 2.5 eV on Fe)", "starting_structure": "a calculated one from the Alexandria database"}, "values": {"conductivity_W_per_m_K": 8.6, "conductivity_by_axis_W_per_m_K": {"a": 8.9, "b": 8.8, "c": 8.4}, "principal_conductivities_W_per_m_K": [8.3, 8.4, 9.1], "isotopically_pure_conductivity_W_per_m_K": 8.7, "conductivity_in_100_nm_grains_W_per_m_K": 5.2, "conductivity_by_axis_within_one_100_nm_grain_W_per_m_K": {"a": 5.5, "b": 5.3, "c": 5.1}, "frequency_below_which_heat_is_carried_in_100_nm_grains_cm-1": {"50%": 91, "90%": 229}, "percent_of_heat_by_the_lowest_three_branches_in_100_nm_grains": 78, "lattice_thermal_diffusivity_mm2_per_s": 3.1, "isochoric_heat_capacity_MJ_per_m3_K": 2.75, "heat_carriers": {"median_free_path_nm": 53, "median_speed_km_per_s": 3.5, "median_lifetime_ps": 12, "percent_of_heat_capacity_that_carries_half_the_heat": 0.64}, "frequency_below_which_heat_is_carried_cm-1": {"50%": 69, "90%": 174}, "percent_of_heat_by_frequency_cm-1": {"0 to 50": 24, "50 to 75": 29, "75 to 100": 20, "100 to 125": 11, "125 to 150": 3, "150 to 175": 3, "175 to 200": 2, "200 to 225": 2, "225 to 250": 2, "over 250": 4}, "percent_of_heat_by_branch": {"1": 24, "2": 35, "3": 28, "4": 1, "5": 1, "6": 2, "7 to 30": 9}, "modes_that_carry_the_most_heat": [{"branch": 3, "at": "q = (0, 0, 1/9)", "equivalent_wavevectors": 2, "frequency_cm-1": 53, "speed_km_per_s": 6.6, "lifetime_ps": 57, "percent_of_heat": 3.7}, {"branch": 3, "at": "q = (1/11, 0, 0)", "equivalent_wavevectors": 2, "frequency_cm-1": 53, "speed_km_per_s": 7.5, "lifetime_ps": 42, "percent_of_heat": 3.2}, {"branch": 3, "at": "q = (1/11, −1/11, 0)", "equivalent_wavevectors": 2, "frequency_cm-1": 52, "speed_km_per_s": 7.3, "lifetime_ps": 42, "percent_of_heat": 3.1}, {"branch": 3, "at": "q = (0, 1/11, −1/9)", "equivalent_wavevectors": 2, "frequency_cm-1": 54, "speed_km_per_s": 7.1, "lifetime_ps": 34, "percent_of_heat": 2.5}, {"branch": 2, "at": "q = (0, 1/11, 0)", "equivalent_wavevectors": 2, "frequency_cm-1": 31, "speed_km_per_s": 3.8, "lifetime_ps": 100, "percent_of_heat": 2.0}, {"branch": 1, "at": "q = (0, 1/11, 0)", "equivalent_wavevectors": 2, "frequency_cm-1": 27, "speed_km_per_s": 3.9, "lifetime_ps": 89, "percent_of_heat": 1.8}, {"branch": 2, "at": "q = (1/11, −1/11, 1/9)", "equivalent_wavevectors": 2, "frequency_cm-1": 31, "speed_km_per_s": 3.6, "lifetime_ps": 95, "percent_of_heat": 1.6}, {"branch": 2, "at": "q = (1/11, 0, −1/9)", "equivalent_wavevectors": 2, "frequency_cm-1": 31, "speed_km_per_s": 3.6, "lifetime_ps": 79, "percent_of_heat": 1.4}], "heat_capacity_weighted_anharmonic_linewidth_percent_of_frequency": 1.7, "cubic_forces_at_classical_thermal_displacements_percent_of_harmonic": 16, "four_phonon_percent_of_heat_carrying_phonons_scattering": 4, "tunnelling_percent_of_conductivity": 4}, "ground_state": {"method": "r²SCAN+U", "program": "dft", "energy_above_hull_meV_per_atom": 44, "magnetic_order": "antiferromagnetic"}, "notes_on_the_results": {"notes": ["Those differ slightly, which adds to the error of any difference between the runs, and can by itself fail a check.", "The direction of the lowest principal value lies 45° from the normal to b and c.", "The conductivity would be 5% higher without four-phonon scattering, and unchanged in the relaxation-time approximation.", "Our own correction for the longest sound waves, which phono3py's mesh samples poorly, gives 14% of the conductivity.", "The grains' walls are taken to scatter every phonon. The conductivity in grains includes 0.33 W/(m K) of tunnelling, which was calculated again with the walls' scattering added to the modes' widths. The values by axis within one grain include tunnelling.", "Tunnelling isn't calculated again for the mean values without four-phonon scattering and with one isotope of each element, but is held at 0.32 W/(m K).", "By the fitted force constants, the lowest optical mode at Γ is 154 cm⁻¹, with 53% of its kinetic energy on Fe, 22% on Sc (14% on Sc1) and 22% on Sn; and the lowest mode of the waves that double the cell, at q = (0, 0, 1/2), is 96 cm⁻¹, with 55% of its kinetic energy on Sn, 22% on Sc (13% on Sc1) and 22% on O. A mode can be low because its atoms are heavy, so these shares needn't show which atom is held most loosely.", "A separate calculation of its harmonic spectrum, by frozen waves, found no imaginary mode at its own wavevectors.", "The remaining notes are on the crystal's structure and ground state.", "The lowest calculated mixture of competing phases rests on the fitted energy of Fe, with which that metal's compounds are usually off by 0.1 eV for each of its atoms, and seldom by over 0.3. Alloys and other metal-rich compounds of Fe are left out in r²SCAN+U, and one of them might lower the mixture."]}, "run_times": {"this_property": ["Drawing of randomly displaced supercells: 4 s on 4 vCPUs (Intel Xeon).", "r²SCAN+U single point, 144 runs (spin-polarised): from 31 s (60 atoms, 6 k-points) to 4.9 min (100 atoms, 4 k-points) on 16 vCPUs, summing to 4.2 h.", "r²SCAN+U single point, 2 runs (spin-polarised): 15 min (80 atoms, 6 k-points) and 31 min (60 atoms, 2×2×2 k-mesh) on 16 vCPUs (AMD EPYC).", "PBEsol+U single point, 2 runs (20 atoms, 60 k-points, spin-polarised): 14 to 26 s each on 16 vCPUs (AMD EPYC).", "PBEsol+U single point, 2 runs (20 atoms, 24 k-points, spin-polarised, light settings): 13 to 15 s each on 4 vCPUs (AMD EPYC).", "PBEsol+U search for the lowest filling of the orbitals, 2 runs (20 atoms, 12 k-points, spin-polarised, light settings): 11 to 39 s each on 4 vCPUs (AMD EPYC).", "PBEsol+U relaxation, 2 runs (20 atoms, spin-polarised): 30 s (168 k-points, 2 steps) and 44 s (60 k-points, 8 steps) on 16 vCPUs (AMD EPYC).", "PBEsol+U single point with band energies, 2 runs (20 atoms, 168 k-points, spin-polarised): 19 s (bands at 22 k-points) and 35 s (bands at 169 k-points) on 16 vCPUs (AMD EPYC).", "PBEsol+U DFPT permittivity and Born charges with their ground state (20 atoms, 75 k-points, 144-point k-mesh for the field's response in a reduced basis, spin-polarised): 6.4 min on 16 vCPUs (Intel Xeon).", "phono3py and FourPhonon, phonon Boltzmann transport with three-phonon scattering and randomly sampled four-phonon processes, after a fit of force constants to given forces (10 atoms, 1,089 three-phonon q-points): 21 min on 16 vCPUs (AMD EPYC).", "Together these used 87 vCPU-hours."]}}